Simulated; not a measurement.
{"formula": "La4SbPSe2", "space_group": "P2/m", "property": "Bader charges", "method": {"name": "r²SCAN+rVV10, with Bader's analysis of the density", "program": "our DFT code", "known_error": "In our tests on over 100 crystals, our DFT code's and VASP's mean charges of an element differed by 0.01 e in the median, and by about 0.3 e at most, in perchlorates, where our DFT code's match a calculation with all the electrons."}, "notes": ["Sites are numbered by element in the order of the structure's list, and are given only where an element's atoms differ by 0.05 e or more.", "A Bader charge is not an oxidation state: in a salt it's usually smaller, and in an alloy it also counts how the atoms share the space.", "Our own script averages the atoms' charges, and gives any maximum of the density on a bond between two like atoms of a non-metal or metalloid to those atoms.", "Electrons between the atoms, as in an electride, count as an atom's unless the density has a maximum there.", "The values leave out spin–orbit coupling."], "structure": {"cell": {"a": 7.557, "b": 4.374, "c": 7.617, "beta": 109.42}, "sites": [["La", "2m", 0.2416, 0, 0.7351], ["La", "2n", 0.2509, 0.5, 0.2633], ["Sb", "1a", 0, 0, 0], ["P", "1f", 0, 0.5, 0.5], ["Se", "1e", 0.5, 0.5, 0], ["Se", "1g", 0.5, 0, 0.5]], "relaxed_in": "r²SCAN+rVV10", "starting_structure": "a calculated one from the Alexandria database"}, "values": {"mean_charges_e": {"La": 1.6, "Sb": -1.66, "P": -1.86, "Se": -1.45}, "charges_of_unlike_sites_e": {"La1": 1.63, "La2": 1.58}, "mean_basin_volumes_Å3": {"La": 23.5, "Sb": 40.9, "P": 33.8, "Se": 34.4}}, "ground_state": {"method": "r²SCAN+rVV10", "program": "our DFT code", "energy_above_hull_meV_per_atom": 32, "magnetic_order": "none"}, "run_times": {"this_property": ["Our DFT code, r²SCAN+rVV10 single point with Bader charges (8 atoms, 384 k-points): 20 s on 16 vCPUs (AMD EPYC)."]}}